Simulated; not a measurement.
{"formula": "Sr(N3)2", "space_group": "Fddd", "property": "surface energy and band edges", "of": {"face": "(0 1 0)", "termination": "2 N, with SrN2 at 0.77 Å beneath it as cut"}, "method": {"name": "r²SCAN on a slab, with HSE06 for the band edges that are marked so", "program": "dft", "known_error": "In our tests on ten faces, ionisation energies were on average 0.4 eV off in HSE06 and 0.8 in r²SCAN, and up to 1.1 and 1.7 too low (MgO), and seven faces' affinities 0.3 and 0.4 eV off on average, and up to 0.9 and 1.2; the surface energy is untested."}, "notes": ["The band edges are the crystal's own, and leave out the face's states in the gap.", "The cut breaks 11.1 Sr–N (2.68 Å) bonds per nm², for the two new faces together.", "The slab is bare and stoichiometric. A learned potential (PET-OMat) chose its cut and starting positions, from which r²SCAN relaxed it, with its middle held. A reconstruction may have been missed.", "The remaining notes are on the crystal's structure and ground state.", "r²SCAN makes azides too stable beside N₂. So an azide can seem stable though the real one would release energy by giving off N₂.", "The gap in r²SCAN is typically 20 to 30% too narrow, by our tests."], "structure": {"origin_choice": 2, "cell": {"a": 6.108, "b": 11.575, "c": 11.811}, "sites": [["Sr", "8a", 0.125, 0.125, 0.125], ["N", "16g", 0.125, 0.125, 0.5002], ["N", "32h", 0.0201, 0.3089, 0.9985]], "relaxed_in": "r²SCAN", "starting_structure": "a measured one from the Crystallography Open Database", "slab": {"atoms": 42, "thickness_A": 17.4, "surface_cell": {"a": 6.11, "b": 6.65, "gamma": 62.7}}}, "values": {"surface_energy_J_per_m2": 0.4, "ionisation_energy_eV": 6.19, "electron_affinity_eV": 2.07, "ionisation_energy_hse06_eV": 6.71, "electron_affinity_hse06_eV": 1.75, "gap_at_face_eV": 3.74, "filled_surface_states_above_valence_top_eV": 0.37, "tensile_surface_stress_averaged_over_directions_N_per_m": -0.2, "outer_atoms_move_out_from_slab_middle_A": {"N": -0.07}}, "ground_state": {"method": "r²SCAN", "program": "dft", "energy_above_hull_meV_per_atom": 60, "magnetic_order": "none"}, "run_times": {"this_property": ["The learned potential PET-OMat, first guess at the structure, which DFT may not use (14 atoms): 10 s on 4 vCPUs (AMD EPYC).", "The learned potential PET-OMat, screening and relaxations of candidate slabs, 3 runs (at most 128 atoms): from 71 s (1 face) to 7.6 min (13 faces) on 16 vCPUs, summing to 10 min.", "r²SCAN relaxation in a fixed cell (42 atoms, 6 k-points, cell with vacuum, 6 steps): 70 s on 4 vCPUs (Intel Xeon Platinum 8259CL).", "r²SCAN relaxation in a fixed cell, 5 runs (cell with vacuum): from 10 s (42 atoms, 9 k-points, 5 steps) to 22 s (70 atoms, 6 k-points, 2 steps) on 16 vCPUs (AMD EPYC), summing to 72 s.", "r²SCAN single point, 9 runs: from 8 s (14 atoms, 80 k-points) to 37 s (42 atoms, 12 k-points, cell with vacuum) on 4 vCPUs, summing to 3.4 min.", "r²SCAN single point, 3 runs (cell with vacuum): from 15 s (42 atoms, 16 k-points) to 23 s (70 atoms, 12 k-points) on 16 vCPUs (AMD EPYC), summing to 57 s.", "r²SCAN single point with band energies, 3 runs (cell with vacuum): from 37 s (42 atoms, 16 k-points, bands at 20 k-points) to 50 s (70 atoms, 12 k-points, bands at 16 k-points) on 16 vCPUs (AMD EPYC), summing to 2.1 min.", "r²SCAN single point with band energies, 2 runs (14 atoms, bands at 1 k-point): 8 s (3×3×3 k-mesh) and 8 s (45 k-points) on 4 vCPUs (AMD EPYC).", "HSE06 single point with band energies (14 atoms, 3×3×3 k-mesh, bands at 3 k-points): 12 s on 16 vCPUs (AMD EPYC).", "HSE06 single point, 3 runs (4 k-points, cell with vacuum): from 89 s (28 atoms) to 5.3 min (42 atoms) on 16 vCPUs (AMD EPYC), summing to 8.5 min.", "Together these used 6.6 vCPU-hours.", "These runs were for 3 cuts of its faces together."]}}